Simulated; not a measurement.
{"formula": "Ba2Cr3As2O2", "space_group": "I4/mmm", "property": "Bader charges", "method": {"name": "r²SCAN, with Bader's analysis of the density", "program": "our DFT code", "known_error": "In our tests on over 100 crystals, our DFT code's and VASP's mean charges of an element differed by 0.01 e in the median, and by about 0.3 e at most, in perchlorates, where our DFT code's match a calculation with all the electrons."}, "notes": ["Sites are numbered by element in the order of the structure's list, and are given only where an element's atoms differ by 0.05 e or more.", "A Bader charge is not an oxidation state: in a salt it's usually smaller, and in an alloy it also counts how the atoms share the space.", "Our own script averages the atoms' charges, and gives any maximum of the density on a bond between two like atoms of a non-metal or metalloid to those atoms.", "Electrons between the atoms, as in an electride, count as an atom's unless the density has a maximum there.", "The remaining notes are on the crystal's structure and ground state.", "r²SCAN can give a metal moments that are too large, or that the real one lacks, and can choose the wrong order.", "r²SCAN's large moments on Cr made several metals' volumes over 5% too large in our tests.", "r²SCAN puts the magnetic metals Cr, Fe and Co too low in energy beside many of their compounds, so this crystal's energy above the hull may be too high."], "values": {"mean_charges_e": {"Ba": 1.41, "Cr": 0.95, "As": -1.43, "O": -1.4}, "charges_of_unlike_sites_e": {"Cr1": 1.33, "Cr2": 0.75}, "mean_basin_volumes_Å3": {"Ba": 23.8, "Cr": 13.5, "As": 29.1, "O": 13.1}}, "structure": {"cell": {"a": 4.089, "c": 20.634}, "sites": [["Ba", "4e", 0, 0, 0.4109], ["Cr", "2a", 0, 0, 0], ["Cr", "4d", 0, 0.5, 0.25], ["As", "4e", 0, 0, 0.1768], ["O", "4c", 0, 0.5, 0]], "relaxed_in": "r²SCAN", "starting_structure": "a calculated one from the Open Quantum Materials Database"}, "ground_state": {"method": "r²SCAN", "program": "our DFT code", "energy_above_hull_meV_per_atom": 17, "magnetic_order": "antiferromagnetic"}, "run_times": {"this_property": ["Our DFT code, r²SCAN single point with Bader charges (18 atoms, 288 k-points, spin-polarised): 39 s on 16 vCPUs (AMD EPYC)."]}}